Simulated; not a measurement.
{"formula": "RhPt12Sb3", "space_group": "P4/mmm", "property": "magnetic ground state among collinear orders", "method": {"name": "r²SCAN", "program": "dft", "known_error": "On metals with no moment on V to Ni or in an f shell in our tests, it told rightly whether a magnet has a net moment or is an antiferromagnet in 4 of 7, gave moments to 7 of 18 that have no magnetic order, and made weak magnets' moments several times too large. Its competing phases and elements may have used any of our builds. Put on one zero, their energies agreed within 0.13 meV per atom in nine of ten, but about one magnetic run in fifty ended in another state."}, "notes": ["The moments are spins alone, and a site's is that within a sphere whose radius is about 0.4 of its atom's shortest bond.", "A label such as Pt1 counts that element's sites, in the structure's order.", "The values with spin–orbit coupling rest on a further run, with no atom moved and the spins started along c. All the others leave it out.", "The magnetic orders were compared without spin–orbit coupling, which is strong on Rh, and can change which is lowest.", "r²SCAN can give a metal moments that are too large, or that the real one lacks, and can choose the wrong order."], "caution": "Some of these results are doubtful; see the notes after them.", "values": {"magnetic_order": "ferromagnetic", "kind_of_order_is_decided_in_this_method": false, "net_moment_μB_per_formula_unit": 1.33, "magnetisation_T": 0.059, "site_moments_μB": {"Rh": 0.76, "Pt1": 0.19, "Pt4": 0.12}, "spin_polarisation_at_fermi_level_percent": -38, "with_spin_orbit": {"sizes_of_spin_moments_μB": {"Rh": 0.42}, "net_spin_moment_μB_per_formula_unit": 0.68}, "without_it_on_the_same_k_points": {"sizes_of_spin_moments_μB": {"Rh": 0.6}, "net_spin_moment_μB_per_formula_unit": 1.0}, "list_of_orders": [{"order": "parallel spins", "energy_meV_per_magnetic_atom": 0}, {"order": "spins opposed in none of the Rh–Rh pairs at 3.97 Å and all at 16.56 Å (0.6 μB on Rh)", "energy_meV_per_magnetic_atom": 1.8}, {"order": "spins opposed in all of the Rh–Rh pairs at 3.97 Å and none at 16.56 Å (0.4 μB on Rh)", "energy_meV_per_magnetic_atom": 12.5}, {"order": "spins opposed in all of the Rh–Rh pairs at 3.97 Å and all at 16.56 Å (0.4 μB on Rh)", "energy_meV_per_magnetic_atom": 12.5}]}, "structure": {"cell": {"a": 3.973, "c": 16.558}, "sites": [["Rh", "1a", 0, 0, 0], ["Pt", "1c", 0.5, 0.5, 0], ["Pt", "1d", 0.5, 0.5, 0.5], ["Pt", "2h", 0.5, 0.5, 0.2584], ["Pt", "4i", 0, 0.5, 0.1183], ["Pt", "4i", 0, 0.5, 0.3777], ["Sb", "1b", 0, 0, 0.5], ["Sb", "2g", 0, 0, 0.2318]], "relaxed_in": "r²SCAN", "starting_structure": "a calculated one from the Alexandria database"}, "ground_state": {"method": "r²SCAN", "program": "dft", "energy_above_hull_meV_per_atom": 100}, "notes_on_the_results": {"notes": ["By their coarse meshes of k-points, the list's energies can be several meV off.", "The polarisation is averaged over about 0.1 eV, and is negative since it favours the minority spin.", "The magnetic order is undecided, since the lowest states are too close to rank with confidence. One of them has opposed spins and no net moment, and the values are for another.", "This is the lowest state found from eight collinear starts. The list's distances and energies, per Rh, are from rougher runs with fewer k-points, on the structure relaxed from parallel spins. With the full k-points, and relaxed only where that promised a gain, the best other state lies 0.1 meV per Rh higher. The list leaves out further states, from +17.0 up."]}}